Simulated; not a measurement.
{"series": "Ca on C's site in different crystals, at a charge of −1, as a scatterer of heat", "what_changes": "the host, in order of its own conductivity", "about": "These values are gathered from the members' own records, and the series may have further members that aren't given here. A pair of members is compared in the methods that have both. The methods disagree on it if two put it in opposite orders, each by more than any stated margin, and it's otherwise too close to tell if one is within that margin. Signs are counted likewise. A percentage is null where the mean size is within the margin. Agreement between methods doesn't show that they're right.", "quantities": [{"quantity": "the thermal resistivity that 1e20 defects per cm³ add at 300 K, in m K/kW", "methods_and_checks": ["Each value is from VASP's force constants in that method, our T-matrix for one defect, and phono3py's Boltzmann equation, with our own sum over the three lowest branches. HSE06 and PBEsol take part of their force constants from r²SCAN, so the three aren't independent. Scattering by free carriers is left out, and for dopants that give them the measured added resistivity is typically four times r²SCAN's. For other impurities r²SCAN's is typically off by a factor of 1.6, either way. Both missed our pass mark of 1.5. Defects nearly always lower the conductivity, so the tally of signs says little here."], "members": [{"member": "4H-SiC", "note": "It's rough in r²SCAN, for a reason that its own record gives. It's at 2b (0.3333, 0.6667, 0.4381). In r²SCAN the guest has moved 0.9 Å off the site of the C that it replaces, so it isn't a plain substitution.", "r²SCAN": 4.86}, {"member": "diamond", "note": "It's rough in PBEsol, for a reason that its own record gives.", "r²SCAN": 1.86, "HSE06": 1.69, "PBEsol": 1.85}]}, {"quantity": "the fall in the conductivity, as a mean over directions, at 300 K with 1e20 defects per cm³, in per cent", "methods_and_checks": ["Each value is from VASP's force constants in that method, our T-matrix for one defect, and phono3py's Boltzmann equation, with our own sum over the three lowest branches. HSE06 and PBEsol take part of their force constants from r²SCAN, so the three aren't independent. Scattering by free carriers is left out, and for dopants that give them the measured added resistivity is typically four times r²SCAN's. For other impurities r²SCAN's is typically off by a factor of 1.6, either way. Both missed our pass mark of 1.5. Defects nearly always lower the conductivity, so the tally of signs says little here."], "members": [{"member": "4H-SiC", "note": "It's rough in r²SCAN, for a reason that its own record gives. It's at 2b (0.3333, 0.6667, 0.4381). In r²SCAN the guest has moved 0.9 Å off the site of the C that it replaces, so it isn't a plain substitution.", "r²SCAN": 66.7}, {"member": "diamond", "note": "It's rough in PBEsol, for a reason that its own record gives.", "r²SCAN": 80.7, "HSE06": 80.9, "PBEsol": 80.4}]}, {"quantity": "the guest's mean stiffness against being moved alone, as a change in per cent from that of the atom that it replaces", "methods_and_checks": ["Each value is from VASP's force constants in that method, our T-matrix for one defect, and phono3py's Boltzmann equation, with our own sum over the three lowest branches. HSE06 and PBEsol take part of their force constants from r²SCAN, so the three aren't independent. Scattering by free carriers is left out, and for dopants that give them the measured added resistivity is typically four times r²SCAN's. For other impurities r²SCAN's is typically off by a factor of 1.6, either way. Both missed our pass mark of 1.5."], "members": [{"member": "4H-SiC", "note": "It's rough in r²SCAN, for a reason that its own record gives. It's at 2b (0.3333, 0.6667, 0.4381). In r²SCAN the guest has moved 0.9 Å off the site of the C that it replaces, so it isn't a plain substitution.", "r²SCAN": -44.0}, {"member": "diamond", "note": "It's rough in PBEsol, for a reason that its own record gives.", "r²SCAN": -33.0, "HSE06": -34.0, "PBEsol": -34.0}]}]}